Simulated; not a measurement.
{"step": "Al(CH2CHCH2)(CH3)* → Al(CH3)* + CH2CHCH2*", "face": "Ni₂Al₃(10-11)", "about": "Part of a network of reactions for the thermal atomic layer deposition of Ni2Al3 on itself. The slab was cut from the crystal at rev-vdW-DF2's lattice (a = 4.023, c = 4.895 Å), and is 8.5 Å thick, with its lowest 56% of atoms held and Al outermost. In rev-vdW-DF2 it had the lowest surface energy of 27 endings of 9 low-index faces that aren't polar, each in its smallest cell, at chemical potentials midway between those of the film's equilibria with its two neighbouring solids. In rev-vdW-DF2's tests of this slab with Cl, CO and an adatom, a finer k-mesh than the energies' moved an energy of adsorption by up to 0.01 eV (0.9%), a wider cell (where the site was the same) by 0.01 eV (0.9%), and more held layers by 0.04 eV (2.9%), where the percentages are of those energies' mean size.", "method": "Plane-wave PAW DFT in our DFT code. rev-vdW-DF2 made the structures and vibrations, from starts that learned potentials proposed, and r²SCAN+rVV10, optB88-vdW and RPBE are single points on those structures. optB88-vdW is close kin to rev-vdW-DF2, so their agreement shows little, and RPBE has no dispersion, so it binds large fragments too weakly. A star marks what is adsorbed. Each fragment is alone in its cell on a clean face, where a film that grows is crowded and rough. Energies are electronic, with no zero-point energy unless they say so. The slab is Al60Ni30, with its lowest 50 atoms held, in a cell of 1.21 nm² by 25 Å, with a dipole correction. Its k-mesh is 2×2 shifted for structures and 3×3 for energies, which are extrapolated from a Gaussian smearing of 0.2 eV. Each energy had a search for lower electronic states. rev-vdW-DF2's also tested for a magnet, and the other methods have spin only where it found one. Wavenumbers are with the slab held still, so by the reduced mass the stretch of a bond to one of its atoms is too low, by up to about half where that atom is much the lighter. Reactants and products are each at their lowest found, and apart, from runs that aren't among those timed here. Atoms count as bonded within 1.22 times the sum of their covalent radii plus 0.1 Å, and hollows of different stacking aren't told apart.", "search": "The learned potential PET-MAD began 32 scans, and refined the lowest, which it also tried at 24 other places. Another learned potential climbed from 32 copies of the lowest tops. DFT tried 2 of the lowest paths, and a lower one may exist. Moves between sites and conformers are taken to be faster than the step. One calculator jumped between all these structures, which is the likely cause of any warning on its trajectory's energy.", "known_errors": ["Against 15 barriers of small molecules on Ru, Rh, Ir and NiAl, derived from measurements (three are those of functionals that match molecular beams, one of them RPBE), the mean absolute error was 0.41 eV (46% of the mean size) in rev-vdW-DF2, 0.50 (55%) in r²SCAN+rVV10, 0.35 (39%) in optB88-vdW and 0.16 (18%) in RPBE. On average rev-vdW-DF2 put the 7 from the gas 0.56 eV (77%) too low, the 5 splittings on the surface 0.29 eV (31%) too low and the 3 recombinations 0.28 eV (22%) too high. In rev-vdW-DF2, 29 differences between them of over 0.2 eV (0.87 on average) were 58% off, and 86% had the right sign. So rev-vdW-DF2 missed our pass mark (0.2 eV and 25%, with differences under 50% off and 85% right in sign). RPBE met it. Trends between faces are barely tested. No measured case had a halogen, a precursor or a large ligand, or was on Mo or a silicide.", "In all 26 whole reactions that were checked against tabulated enthalpies (of metal halides, carbonyls and RuO₄), all four methods put the way from the gaseous precursor to the film too far uphill, by a mean 1.6 to 1.9 eV a molecule (47% to 57% of the mean size). Their spread doesn't show this error, and how it's shared among the steps is unknown.", "A random 162 steps were searched again on PET-MAD alone, about three times as hard and from another seed. In rev-vdW-DF2 its top was over 0.1 eV lower (about 14% of a typical barrier) in 24, and that much higher in 11. Only 10 of the lower ones were converged saddles that lead to the products, and those were at most 0.5 eV lower.", "As a test of the program alone, VASP made r²SCAN+rVV10 single points on the same structures for 1099 steps of smaller fragments without spin. Its barriers differed from our DFT code's by a mean 0.004 eV (0.6% of their mean size), and by at most 0.03."], "outcome": "The top is a saddle that was converged on DFT's forces, with a negative curvature along its mode. DFT relaxations from its two sides gave the structures before and after it. Those could stop at 0.05 eV/Å, so either may be a shelf and no true minimum.", "top_above_the_reactants_eV": {"r²SCAN+rVV10": 0.54, "optB88-vdW": 0.25, "RPBE": 0.25}, "reaction_energy_eV": {"rev-vdW-DF2": -0.65, "r²SCAN+rVV10": -0.59, "optB88-vdW": -0.71, "RPBE": -0.8, "range": "0.21 eV, 31% of their mean size (0.12 eV without RPBE)", "signs": "agree"}, "rates": {"about": "By transition-state theory, at kT/h over the highest in free energy of the top and the two sides, with no tunnelling, diffusion or count of equivalent paths. Where two fragments meet, a constant is per site, and is to be multiplied by both coverages. The adsorbate's atoms vibrate harmonically on a rigid slab, with imaginary modes and those under 50 cm⁻¹ raised to that, which understates the entropy of what is loosely bound.", "°C": [200, 300, 400], "forward": {"rev-vdW-DF2_zero_point_change_to_the_top_eV": -0.01, "rev-vdW-DF2_prefactor_over_the_top_at_300_°C_per_s": "5.7e+12", "log10_rate_constant_per_s": {"rev-vdW-DF2": [9.6, 10.2, 10.6], "r²SCAN+rVV10": [7.1, 8.1, 8.8], "optB88-vdW": [10.2, 10.6, 11.0], "RPBE": [10.1, 10.6, 11.0], "range": [3.1, 2.5, 2.2], "range_without_RPBE": [3.1, 2.5, 2.2]}}, "backward": {"rev-vdW-DF2_zero_point_change_to_the_top_eV": -0.02, "rev-vdW-DF2_prefactor_over_the_top_at_300_°C_per_s": "2.5e+12", "log10_rate_constant_per_s": {"rev-vdW-DF2": [2.4, 4.1, 5.4], "r²SCAN+rVV10": [0.6, 2.6, 4.1], "optB88-vdW": [2.3, 4.1, 5.4], "RPBE": [1.4, 3.3, 4.7], "range": [1.8, 1.5, 1.3], "range_without_RPBE": [1.8, 1.5, 1.3]}}}, "in_rev-vdW-DF2": {"apart": {"Al(CH2CHCH2)(CH3)*": "Al to 4 Al; C to 1 Al (×3)", "Al(CH3)*": "Al to 4 Al", "CH2CHCH2*": "C to 1 Al (×3)"}, "along_the_path": {"before": {"eV_against_the_top_on_the_structures_mesh": -0.37, "parting_Al1–C7_Å": 2.3, "bonded": "Al to 4 Al; C to 1 Al (×3)"}, "top": {"eV_against_the_top_on_the_structures_mesh": 0.0, "parting_Al1–C7_Å": 3.57, "bonded": "Al to 2 Al; C to 1 Al (×3)"}, "after": {"eV_against_the_top_on_the_structures_mesh": -0.66, "parting_Al1–C7_Å": 4.54, "bonded": "Al to 4 Al; C to 1 Al (×3)"}}, "at_the_top": {"bonds_to_the_slab_Å": {"Al1–Al(s)": [2.49, 2.6], "C2–Al(s)": [2.05], "C5–Al(s)": [2.04], "C7–Al(s)": [2.05]}, "own_bonds_Å": {"C2–C5": 1.54, "C5–C7": 1.54, "Al1–C10": 1.97}, "bader_charge_e": "not given, as its basins were doubtful", "work_function_eV": {"clean": 3.87, "with_it": 4.13}, "largest_move_of_a_slab_atom_Å": 0.49, "wavenumbers_cm-1": "45i 54 80 101 145 153 171 196 210 370 393 449 517 573 607 610 615 638 772 899 958 1004 1052 1068 1135 1156 1224 1357 1367 1392 1396 2878 2890 2903 2929 2936 2950 3010 3028", "structure_Å": "Al1 0.00 0.00 2.10; C2 -3.68 -1.75 2.14; H3 -3.08 -1.04 2.73; H4 -4.68 -1.80 2.62; C5 -3.05 -3.15 2.08; H6 -3.53 -3.82 2.82; C7 -1.52 -3.22 2.18; H8 -1.22 -4.23 2.52; H9 -1.12 -2.51 2.93; C10 -0.32 0.02 4.04; H11 0.39 -0.66 4.54; H12 -1.34 -0.29 4.30; H13 -0.15 1.03 4.43; Al(s) -1.32 -0.35 -0.12; Al(s) 1.54 0.48 0.20; Al(s) -4.01 -1.03 0.25; Al(s) -3.44 -3.83 0.19; Al(s) -0.71 -3.00 0.32"}}, "run_times": ["a search for a fragment's poses with the learned potential PET-MAD (103 atoms): 1,547 s on 16 vCPUs (Intel Xeon).", "a search for a step's saddles with the learned potential PET-MAD (103 atoms): 1,226 s on 16 vCPUs (AMD EPYC).", "rev-vdW-DF2 search for a saddle and its ends in our DFT code, with the learned potential PET-MAD choosing the steps (103 atoms): 1,218 s on 16 vCPUs (Intel Xeon).", "rev-vdW-DF2 relaxation of a slab in our DFT code (90 atoms): 31 s on 16 vCPUs (AMD EPYC).", "rev-vdW-DF2 single point on a slab in our DFT code, with a search for lower electronic states, 3 runs (90 to 103 atoms): 43 to 650 s each on 16 vCPUs (AMD EPYC, Intel Xeon).", "r²SCAN+rVV10 single point on a slab in our DFT code, with a search for lower electronic states, 2 runs (90 to 103 atoms): 135 to 163 s each on 16 vCPUs (AMD EPYC, Intel Xeon).", "optB88-vdW single point on a slab in our DFT code, with a search for lower electronic states, 2 runs (90 to 103 atoms): 32 to 77 s each on 16 vCPUs (AMD EPYC, Intel Xeon).", "RPBE single point on a slab in our DFT code, with a search for lower electronic states, 2 runs (90 to 103 atoms): 42 to 79 s each on 16 vCPUs (AMD EPYC, Intel Xeon).", "searches for saddles and their ends with a learned potential, and not DFT (103 atoms): 13 s on one shared H100.", "rev-vdW-DF2 force constants of an adsorbate by finite differences in our DFT code, 3 runs (103 atoms): 540 to 930 s each on 16 vCPUs (AMD EPYC, Intel Xeon)."]}